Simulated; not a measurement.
{"formula": "Zr2Ni3Sn2", "space_group": "R3m", "property": "optical response and colour of a metal", "method": {"name": "r²SCAN", "program": "dft", "known_error": "In our tests on 21 metals, its reflectance near 633 nm missed the measured one by 4 percentage points in the median, but by 19 to 28 in copper, TiN and AuAl₂, and in an earlier test by 38 in VN."}, "notes": ["The spectrum is that of independent particles, without local fields or spin–orbit coupling. The free electrons' damping isn't calculated, but taken as 0.1 eV. The transitions between bands are smeared by 0.1 eV, and their lifetimes, which would smooth peaks and dips, are left out.", "A reflectance is a flat surface's at normal incidence, and the colour is that of its mirror reflection in daylight. They and ε are means over polarisations. The film is free-standing and has that mean ε, and the sunlight is AM1.5G. The sphere is far smaller than the wavelength, and a value for a range is a mean over photon energy. The dip is the lowest clear local minimum from 390 to 750 nm, and its place is only rough.", "The lowest plasmon is taken as the first energy at which ε₁ rises through zero with an ε₂ under 2, or under 5 if that zero is sharp. The strongest peak of energy loss can lie far higher. Over 8 eV ε₁ often grazes zero, so the plasmon can be many eV wide, and another zero could have counted. Its energy hasn't been tested against measurement."], "values": {"unscreened_plasma_energy_of_free_electrons_eV": 2.21, "polarisation_of_plasmon_and_onset": "none, as they are those of the mean ε", "lowest_plasmon_eV": 15.38, "interband_onset_eV": null, "reflectance_percent": {"450 nm": 44, "550 nm": 47, "633 nm": 46, "650 nm": 46}, "permittivity_at_633_nm": {"ε1": 11, "ε2": 17}, "dip_in_reflectance": {"wavelength_nm": 440, "reflectance_percent": 44}, "interband_ε2": {"0.5 eV": 28, "0.75 eV": 29, "1 eV": 21, "1.25 eV": 16, "1.5 eV": 19, "2 eV": 17, "3 eV": 16, "5 eV": 11}, "colour_CIELAB": {"L*": 74, "a*": -1, "b*": 2, "C*": 2}, "sunlight_absorbed_by_an_opaque_piece_percent": 52, "daylight_through_a_10_nm_film_percent": 24, "width_of_hyperbolic_range_eV": 0.0, "absorption_of_a_small_sphere_in_water_um2_per_um3": {"400 to 700 nm": 10, "700 to 1350 nm": 4.3}, "mean_interband_ε2_from_800_to_2500_nm": 23}, "structure": {"cell": {"a": 4.373, "c": 21.562}, "sites": [["Zr", "3a", 0, 0, 0], ["Zr", "3a", 0, 0, 0.4936], ["Ni", "3a", 0, 0, 0.1211], ["Ni", "3a", 0, 0, 0.6218], ["Ni", "3a", 0, 0, 0.8779], ["Sn", "3a", 0, 0, 0.248], ["Sn", "3a", 0, 0, 0.746]], "relaxed_in": "r²SCAN", "starting_structure": "a calculated one from the Open Quantum Materials Database"}, "ground_state": {"method": "r²SCAN", "program": "dft", "energy_above_hull_meV_per_atom": 82, "magnetic_order": "none"}, "notes_on_the_results": {"notes": ["The mean ε₁ first rises through zero at 0.32 eV, but with an ε₂ of 22 that is too damped to count as a plasmon. The lowest zero that is sharp, or has little loss, is the plasmon at 15.38 eV.", "Up to 8 eV, the mean ε₂ of the transitions between bands has local peaks of 35 at 0.6 eV and 20 at 3.7 eV. It is already over 1 at 0.3 eV, the lowest energy that is looked at, so no onset is given. A clear window, in which it stays under 1 just above the plasmon, is looked for only where the plasmon lies under 5 eV.", "At 633 nm, depending on the polarisation, it reflects 47% across c and 43% along c, a contrast of 4 points.", "The absorption of a small sphere of it in water has no strong, clear peak between 0.5 and 5 eV, but rises to 51 μm² per μm³ by 5 eV. The sphere's plasmon needs ε₁ near −3.5 and a small ε₂.", "From 3.92 eV to 4.20 eV, ε₁ is negative for one polarisation and positive for another. But to count as hyperbolic it has to be larger in size than ε₂ in both, and no such range is 0.05 eV wide. Within that stretch it comes nearest at 4.00 eV, where ε is 1.6 + 17i across c and −0.90 + 19i along c."]}, "run_times": {"this_property": ["r²SCAN single point with independent-particle optics (7 atoms, 500 k-points, 115 bands, k·p interpolation between the k-points): 94 s on 4 vCPUs (AMD EPYC)."]}}